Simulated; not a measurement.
{"formula": "Ca3AlN3", "space_group": "P2_1/c", "property": "band gap under pressure", "method": {"name": "r²SCAN, from cells of slightly less and more volume with the shape and atoms relaxed, at 0 K", "program": "dft", "known_error": "In our tests of r²SCAN on nine mostly stiff crystals without moments, the gap's dE/d ln V was on average 1.0 eV from the measured one and its dE/dP 7 meV per GPa, though a soft crystal's error per GPa can be many times that."}, "notes": ["The remaining notes are on the crystal's structure and ground state.", "The gap in r²SCAN is typically 20 to 30% too narrow, by our tests."], "caution": "Some of these results are doubtful; see the notes after them.", "structure": {"cell": {"a": 6.854, "b": 6.099, "c": 9.761, "beta": 93.83}, "sites": [["Ca", "4e", 0.076, 0.1419, 0.1495], ["Ca", "4e", 0.3529, 0.7175, 0.8047], ["Ca", "4e", 0.3729, 0.2069, 0.9238], ["Al", "4e", 0.1601, 0.5904, 0.0601], ["N", "4e", 0.1033, 0.0389, 0.3823], ["N", "4e", 0.2585, 0.6242, 0.5288], ["N", "4e", 0.3397, 0.0685, 0.6762]], "relaxed_in": "r²SCAN", "starting_structure": "a calculated one from the Materials Project"}, "values": {"gap_slope_with_pressure_meV_per_GPa": 67.1, "gap_slope_with_log_volume_eV": -6.87, "least_direct_gap_slope_with_log_volume_eV": null, "hydrostatic_bulk_modulus_GPa": 102}, "ground_state": {"method": "r²SCAN", "program": "dft", "energy_above_hull_meV_per_atom": 0, "band_gap_eV": 3.1, "magnetic_order": "none"}, "notes_on_the_results": {"notes": ["With 2% less and more volume (steps of 0.02 in ln V), and the shape and atoms relaxed, the pressure changes by +2.14 and −1.96 GPa, which is a bulk modulus of 102 GPa. Each 1% of volume changes a by 0.29%, b by 0.37% and c by 0.34%, and the angles too.", "The r²SCAN gap changes by +136 meV when squeezed and by −139 meV when stretched, so dE/d ln V is −6.87 eV and dE/dP is 67.1 meV per GPa.", "The least direct gap changes by +122 meV when squeezed and by −155 meV when stretched. Those make no single slope. The squeezed side alone gives a dE/d ln V of −6.12 eV and the stretched side −7.76, and neither counts as a result."]}, "run_times": {"this_property": ["r²SCAN relaxation in a fixed cell, 7 runs (28 atoms, 90 k-points): from 9 s (1 step) to 28 s (4 steps) on 16 vCPUs (AMD EPYC), summing to 2.5 min.", "r²SCAN single point with band energies, 3 runs (28 atoms, 24 k-points, bands at 36 k-points): 9 to 11 s each on 16 vCPUs (AMD EPYC), summing to 31 s.", "Together these used 49 vCPU-minutes."]}}